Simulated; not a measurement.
{"step": "Co(acac)3* + H* → Co(acac)2* + Hacac*", "abbreviations": {"Hacac": "acetylacetone (enol), C5H8O2", "acac": "acetylacetonate, C5H7O2"}, "face": "CoSi₂(110)", "about": "Part of a network of reactions for the thermal atomic layer deposition of CoSi2 on itself. The slab was cut from the crystal at rev-vdW-DF2's lattice (a = 5.349 Å), and is 7.6 Å thick, with its lowest 60% of atoms held and Co and Si outermost. In rev-vdW-DF2 its surface energy is 16% above that of the lowest face that was tried, (111), at chemical potentials midway between those of the film's equilibria with its two neighbouring solids. In rev-vdW-DF2's tests of this slab with Cl, CO and an adatom, a finer k-mesh than the energies' moved an energy of adsorption by up to 0.03 eV (1.8%), a wider cell (where the site was the same) by 0.02 eV (1.3%), and more held layers by 0.03 eV (1.8%), where the percentages are of those energies' mean size.", "method": "Plane-wave PAW DFT in our DFT code. rev-vdW-DF2 made the structures and vibrations, from starts that learned potentials proposed, and r²SCAN+rVV10, optB88-vdW and RPBE are single points on those structures. optB88-vdW is close kin to rev-vdW-DF2, so their agreement shows little, and RPBE has no dispersion, so it binds large fragments too weakly. A star marks what is adsorbed. Each fragment is alone in its cell on a clean face, where a film that grows is crowded and rough. Energies are electronic, with no zero-point energy unless they say so. The slab is Co40Si80, with its lowest 72 atoms held, in a cell of 1.62 nm² by 27.5 Å, with a dipole correction. Its k-mesh is 2×2 shifted for structures and 2×2 shifted for energies, which are extrapolated from a Gaussian smearing of 0.2 eV. Each energy had a search for lower electronic states. rev-vdW-DF2's also tested for a magnet, and the other methods have spin only where it found one. Wavenumbers are with the slab held still, so by the reduced mass the stretch of a bond to one of its atoms is too low, by up to about half where that atom is much the lighter. Reactants and products are each at their lowest found, and apart, from runs that aren't among those timed here. For a metal complex that any cycle doses, a whole silane, H2, O2, O3 and N2O, that is only among the forms in which it lands from the gas. Atoms count as bonded within 1.22 times the sum of their covalent radii plus 0.1 Å, and hollows of different stacking aren't told apart.", "search": "The learned potential PET-MAD began 32 scans, and refined the lowest. Another learned potential climbed from 32 copies of the lowest tops. DFT tried 1 of the lowest paths, and a lower one may exist. Moves between sites and conformers are taken to be faster than the step. One calculator jumped between all these structures, which is the likely cause of any warning on its trajectory's energy.", "known_errors": ["Against 15 barriers of small molecules on Ru, Rh, Ir and NiAl, derived from measurements (three are those of functionals that match molecular beams, one of them RPBE), the mean absolute error was 0.41 eV (46% of the mean size) in rev-vdW-DF2, 0.50 (55%) in r²SCAN+rVV10, 0.35 (39%) in optB88-vdW and 0.16 (18%) in RPBE. On average rev-vdW-DF2 put the 7 from the gas 0.56 eV (77%) too low, the 5 splittings on the surface 0.29 eV (31%) too low and the 3 recombinations 0.28 eV (22%) too high. In rev-vdW-DF2, 29 differences between them of over 0.2 eV (0.87 on average) were 58% off, and 86% had the right sign. So rev-vdW-DF2 missed our pass mark (0.2 eV and 25%, with differences under 50% off and 85% right in sign). RPBE met it. Trends between faces are barely tested. No measured case had a halogen, a precursor or a large ligand, or was on Mo or a silicide.", "In all 26 whole reactions that were checked against tabulated enthalpies (of metal halides, carbonyls and RuO₄), all four methods put the way from the gaseous precursor to the film too far uphill, by a mean 1.6 to 1.9 eV a molecule (47% to 57% of the mean size). Their spread doesn't show this error, and how it's shared among the steps is unknown.", "A random 162 steps were searched again on PET-MAD alone, about three times as hard and from another seed. In rev-vdW-DF2 its top was over 0.1 eV lower (about 14% of a typical barrier) in 24, and that much higher in 11. Only 10 of the lower ones were converged saddles that lead to the products, and those were at most 0.5 eV lower.", "As a test of the program alone, VASP made r²SCAN+rVV10 single points on the same structures for 1099 steps of smaller fragments without spin. Its barriers differed from our DFT code's by a mean 0.004 eV (0.6% of their mean size), and by at most 0.03."], "outcome": "On the lowest proposed path DFT couldn't converge this step's saddle, so the barrier is only an estimate, which may be too high or too low. The top is no stationary point: DFT relaxed it with its reacting coordinates held where PET-MAD's path was highest, and with springs on any other bond within the adsorbate that was about to part. ", "reaction_energy_eV": {"rev-vdW-DF2": -1.74, "r²SCAN+rVV10": -1.49, "optB88-vdW": -1.65, "RPBE": -1.38, "range": "0.36 eV, 23% of their mean size (0.25 eV without RPBE)", "signs": "agree"}, "in_rev-vdW-DF2": {"apart": {"Co(acac)3*": "C to 1 Co (×3); O to 1 Si (×2); C to 1 Si (×2); O to 1 Co", "H*": "H to 1 Co and 1 Si", "Co(acac)2*": "Co to 1 Co and 1 Si; C to 1 Co (×2); O to 1 Si (×2); C to 1 Si", "Hacac*": "C to 1 Si (×2); O to 1 Si (×2); C to 1 Co"}, "at_the_top": {"bonds_to_the_slab_Å": {"C6–Co(s)": [2.26], "O7–Si(s)": [1.72], "C8–Co(s)": [2.19], "C10–Si(s)": [1.97], "O15–Co(s)": [2.07], "C34–Si(s)": [1.94], "O35–Si(s)": [1.77], "C36–Co(s)": [2.21], "H44–Co(s)": [1.69], "H44–Si(s)": [1.89]}, "own_bonds_Å": {"C2–C6": 1.5, "C6–O7": 1.39, "C6–C8": 1.4, "C8–C10": 1.53, "C10–C11": 1.51, "C10–O15": 1.45, "C16–C20": 1.5, "Co1–O21": 1.85, "C20–O21": 1.29, "C20–C22": 1.4, "C22–C24": 1.4, "C24–C25": 1.51, "Co1–O29": 1.85, "C24–O29": 1.28, "C30–C34": 1.52, "Co1–O35": 1.95, "C34–O35": 1.46, "C34–C36": 1.52, "C36–C38": 1.44, "C38–C39": 1.51, "Co1–O43": 1.9, "C38–O43": 1.27}, "bader_charge_e": -2.87, "bader_charges_e": {"Co1": 1.23, "C2": 0.04, "C6": 0.44, "O7": -1.31, "C8": -0.13, "C10": -0.07, "C11": 0.03, "O15": -0.96, "C16": 0.01, "C20": 0.72, "O21": -1.09, "C22": -0.05, "C24": 0.73, "C25": 0.02, "O29": -1.08, "C30": 0.02, "C34": -0.15, "O35": -1.25, "C36": -0.19, "C38": 0.79, "C39": 0.01, "O43": -1.09}, "work_function_eV": {"clean": 5.1, "with_it": 3.99}, "d_band_centre_of_the_bonded_atoms_when_clean_eV": -1.15, "moment_of_the_cell_μB": 1.02, "largest_move_of_a_slab_atom_Å": 0.25, "wavenumbers_cm-1": "1237i 44 57 65 76 83 87 102 107 118 119 134 140 148 160 164 173 180 187 198 202 213 232 239 254 255 255 259 270 277 282 287 316 342 356 362 366 382 416 427 447 448 466 485 524 534 542 600 605 632 648 649 657 678 699 716 725 771 789 819 831 879 896 901 933 935 938 982 996 999 1008 1009 1012 1013 1017 1024 1026 1052 1081 1125 1126 1152 1170 1176 1256 1264 1271 1338 1342 1344 1345 1348 1349 1349 1381 1403 1410 1411 1415 1416 1419 1419 1421 1423 1424 1426 1438 1460 1475 1511 1516 2890 2921 2923 2924 2936 2953 2959 2969 2991 2992 2992 2997 3001 3005 3011 3032 3036 3039 3045 3050 3110"}}, "notes": ["Co(acac)3* is taken as it lands from the gas, with no full bond from its Co to the slab. A form with one may be much lower, and may be the one in which it lands on another face.", "Whatever has over nine atoms other than H is in a wider cell than the rest. Each energy is taken against its own cell's clean slab."], "run_times": ["a search for a fragment's poses with the learned potential PET-MAD (163 atoms): 3,855 s on 16 vCPUs (Intel Xeon).", "a search for a step's saddles with the learned potential PET-MAD (164 atoms): 5,615 s on 16 vCPUs (AMD EPYC).", "rev-vdW-DF2 search for a saddle and its ends in our DFT code, with the learned potential PET-MAD choosing the steps (164 atoms): 2,799 s on 16 vCPUs (AMD EPYC).", "rev-vdW-DF2 relaxation of a slab in our DFT code (120 atoms): 55 s on 16 vCPUs (AMD EPYC).", "rev-vdW-DF2 single point on a slab in our DFT code, with a search for lower electronic states, 3 runs (120 to 164 atoms): 70 to 498 s each on 16 vCPUs (AMD EPYC, Intel Xeon).", "r²SCAN+rVV10 single point on a slab in our DFT code, with a search for lower electronic states, 2 runs (120 to 164 atoms): 239 to 2,013 s each on 16 vCPUs (AMD EPYC).", "optB88-vdW single point on a slab in our DFT code, with a search for lower electronic states, 2 runs (120 to 164 atoms): 33 to 372 s each on 16 vCPUs (AMD EPYC).", "RPBE single point on a slab in our DFT code, with a search for lower electronic states, 2 runs (120 to 164 atoms): 49 to 330 s each on 16 vCPUs (AMD EPYC).", "searches for saddles and their ends with a learned potential, and not DFT (164 atoms): 32 s on one shared H100.", "rev-vdW-DF2 force constants of an adsorbate by finite differences in our DFT code, 8 runs (164 atoms): 1,230 to 3,182 s each on 16 vCPUs (AMD EPYC, Intel Xeon)."]}